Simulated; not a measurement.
{"formula": "MgCdS2", "space_group": "R-3m", "property": "phonon spectrum", "method": {"name": "harmonic phonons by finite displacements in r²SCAN", "program": "The DFT code for the forces and phonopy 4.13 for the interpolation, with our own scripts for the force constants and sums", "known_error": "In our tests of r²SCAN on insulators without moments, the highest optical frequency at Γ, without any longitudinal shift, was typically 1.3% from the measured one (91 crystals) and the entropy at 298 K 1.2% (62), with nine in ten within about 6 and 4%, but one soft polar mode was 30% too low."}, "notes": ["The force constants are from frozen waves at 8 distinct wavevectors, on a superlattice that is at least 15 Å across.", "The LO–TO splitting is from Born charges and ε∞ found by perturbation theory with r²SCAN.", "The optical frequencies at Γ are without the shift of the longitudinal modes.", "The sums over the modes are given whether or not the crystal survives to each temperature, and leave out anharmonicity and thermal expansion.", "An instability between the calculated wavevectors could be missed, as could a weak one to a uniform strain.", "The Debye temperature is that of a Debye spectrum with the same mean frequency, and can lie far from the usual one, which rests on the sound waves.", "The dispersion's lines are in the reciprocal axes of the conventional cell, and run from Γ up to the wave that doubles the primitive cell. A point with * is interpolated, which is least sure for the lowest branches, and can make a real mode imaginary. At ζ = 0 the longitudinal modes have their shift for that direction.", "Wavevectors q are in the reciprocal axes of the conventional cell.", "The remaining notes are on the crystal's structure and ground state.", "The gap in r²SCAN is typically 20 to 30% too narrow, by our tests."], "caution": "The crystal's structure or ground state is in some doubt; see the notes after the results.", "values": {"has_imaginary_modes": false, "highest_frequency_cm-1": 369, "optical_frequencies_at_gamma_cm-1": [116, 116, 140, 140, 163, 208, 208, 277, 291], "highest_longitudinal_frequency_at_gamma_cm-1": 366, "frequencies_at_zone_boundary_cm-1": {"q = (0, 0, 3/2)": [64, 64, 88, 88, 114, 159, 159, 192, 202, 202, 291, 369], "q = (0, 1/2, 1)": [69, 74, 96, 140, 143, 157, 174, 224, 235, 274, 285, 291], "q = (1/2, 0, 1/2)": [74, 86, 121, 143, 176, 188, 214, 217, 218, 245, 276, 289]}, "dispersion_cm-1": {"(ζ, 0, 0)": {"ζ = 0": [0, 0, 0, 116, 131, 140, 140, 163, 208, 277, 291, 344], "ζ = 3/8*": [73, 87, 107, 134, 160, 185, 191, 214, 224, 255, 269, 311], "ζ = 3/4": [62, 67, 88, 138, 151, 181, 183, 219, 232, 240, 282, 285], "ζ = 9/8*": [62, 62, 94, 98, 134, 165, 166, 191, 202, 230, 290, 343], "ζ = 3/2": [69, 74, 96, 140, 143, 157, 174, 224, 235, 274, 285, 291]}, "(ζ, ζ, 0)": {"ζ = 0": [0, 0, 0, 116, 131, 140, 140, 163, 208, 277, 291, 344], "ζ = 1/6*": [72, 79, 96, 125, 168, 178, 194, 199, 229, 243, 272, 318], "ζ = 1/4": [84, 85, 97, 144, 176, 191, 214, 227, 238, 259, 261, 286], "ζ = 1/3*": [84, 94, 95, 163, 189, 193, 215, 216, 239, 261, 262, 280], "ζ = 1/2": [69, 74, 96, 140, 143, 157, 174, 224, 235, 274, 285, 291]}, "(0, 0, ζ)": {"ζ = 0": [0, 0, 0, 116, 116, 140, 140, 208, 208, 224, 291, 366], "ζ = 3/8*": [21, 21, 39, 111, 111, 144, 144, 207, 207, 221, 291, 367], "ζ = 3/4*": [41, 41, 74, 102, 102, 151, 151, 205, 205, 211, 291, 368], "ζ = 9/8*": [57, 57, 93, 93, 102, 157, 157, 199, 203, 203, 291, 368], "ζ = 3/2": [64, 64, 88, 88, 114, 159, 159, 192, 202, 202, 291, 369]}}, "density_of_states": {"bin_width_cm-1": 20, "percent_of_modes": [0, 0, 1, 9, 12, 3, 3, 7, 11, 9, 10, 11, 6, 7, 6, 2, 1, 0, 0]}, "mean_frequency_cm-1": 182, "mean_frequency_by_element_cm-1": {"Mg": 209, "Cd": 95, "S": 211}, "debye_temperature_of_the_mean_frequency_K": 348, "widest_gap_cm-1": 0, "zero_point_energy_meV_per_atom": 33.8, "vibrational_free_energy_meV_per_atom": {"50 K": 33, "100 K": 30, "200 K": 13, "298 K": -15, "600 K": -143, "1000 K": -372}, "vibrational_entropy_J_per_K_mol_atoms": {"50 K": 2.9, "100 K": 10.0, "200 K": 22.7, "298 K": 31.7, "600 K": 48.4, "1000 K": 61.0}, "isochoric_heat_capacity_J_per_K_mol_atoms": {"50 K": 6.2, "100 K": 14.7, "200 K": 21.3, "298 K": 23.2, "600 K": 24.5, "1000 K": 24.8}, "isochoric_specific_heat_at_298_K_J_per_g_K": 0.462, "mean_on_site_force_constant_N_per_m": {"Mg": 67, "Cd": 72, "S": 91}, "rms_displacement_along_one_axis_at_298_K_Å": {"Mg": 0.101, "Cd": 0.099, "S": 0.091}, "rms_displacement_along_one_axis_at_0_K_Å": {"Mg": 0.06, "Cd": 0.042, "S": 0.053}, "rms_displacement_by_axis_at_298_K_Å": {"Mg": {"c": 0.101, "perpendicular to c": 0.101}, "Cd": {"c": 0.098, "perpendicular to c": 0.099}, "S": {"c": 0.091, "perpendicular to c": 0.091}}}, "structure": {"cell": {"a": 3.774, "c": 18.505}, "sites": [["Mg", "3a", 0, 0, 0], ["Cd", "3b", 0, 0, 0.5], ["S", "6c", 0, 0, 0.2541]], "relaxed_in": "r²SCAN", "starting_structure": "a calculated one from the Alexandria database"}, "ground_state": {"method": "r²SCAN", "program": "dft", "energy_above_hull_meV_per_atom": 60, "magnetic_order": "none"}, "notes_on_the_results": {"notes": ["The zone's boundary is listed only where a wave doubles the cell. The softest mode there has 92% of its kinetic energy on Cd, and moves the atoms mostly perpendicular to c. Cd moves furthest.", "The spectrum has no gap wider than 6 cm⁻¹.", "The remaining notes are on the crystal's structure and ground state.", "Another structure of this formula, one built by analogy in space group P-4m2, lies 42 meV per atom below the crystal."]}, "run_times": {"this_property": ["r²SCAN single point, 19 runs: from 8 s (4 atoms, 256 k-points) to 30 s (8 atoms, 128 k-points) on 4 vCPUs (Intel Xeon), summing to 5.2 min.", "r²SCAN single point, 15 runs (16 atoms, 64 k-points): 7 to 27 s each on 16 vCPUs, summing to 4.2 min.", "r²SCAN DFPT permittivity and Born charges with their ground state (4 atoms, 196 k-points, further k-points of its own for the field's response): 30 s on 4 vCPUs (Intel Xeon).", "phonopy, phonon spectrum and thermal properties from given force constants (4 atoms): 2 s on 4 vCPUs (AMD EPYC).", "phonopy, phonon density of states from given force constants (4 atoms): 1 s on 4 vCPUs (AMD EPYC).", "phonopy, phonon dispersion from given force constants (4 atoms): 1 s on 4 vCPUs (AMD EPYC).", "Together these used 90 vCPU-minutes."]}}